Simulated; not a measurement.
{"formula": "Cs2TeBr6", "space_group": "Fm-3m", "property": "relaxed structure and ground state", "method": {"name": "PBEsol", "program": "VASP 6.6.1", "in_general": "The crystal is relaxed with density functional theory in VASP, a plane-wave PAW code, using PBEsol, a GGA functional, with spin. DFT starts from a learned potential's guess (PET-MAD or PET-OMat) where that lies near the starting structure, and from the starting structure too where the guess goes far. A few collinear magnetic orders are tried wherever a moment survives, and the relaxation keeps the starting symmetry unless such an order lowers it. All this is at 0 K, for perfectly ordered crystals, without zero-point energy, spin–orbit coupling, a Hubbard U or long-range dispersion forces. VASP gives the energies, forces and stresses, and our own optimiser moves the atoms and the cell, with the stress corrected for the finite cutoff."}, "structure": {"cell": {"a": 10.871}, "sites": [["Cs", "8c", 0.25, 0.25, 0.25], ["Te", "4a", 0, 0, 0], ["Br", "24e", 0.2491, 0, 0]], "relaxed_in": "PBEsol", "starting_structure": "a measured one from the Crystallography Open Database", "before_relaxation": {"space_group": "Fm-3m", "cell": {"a": 10.873}, "sites": [["Cs", "8c", 0.25, 0.25, 0.25], ["Te", "4a", 0, 0, 0], ["Br", "24e", 0.2486, 0, 0]]}}, "values": {"volume_Å3_per_atom": 35.69, "density_g_per_cm3": 4.51, "formation_energy_eV_per_atom": -1.106, "band_gap_eV": 1.91, "least_direct_gap_eV": 2.19, "magnetic_order": "none"}, "measured": ["Measured at an unlisted temperature: a = 10.873 Å (Zeitschrift für Naturforschung B 42, 1273, 1987; COD 7222860). The relaxed volume is 0.1% smaller. In the measured cell, the relaxed fractional coordinates put every atom within 0.01 Å of its measured place."], "notes_on_the_results": {"notes": ["Relaxed Cs₂TeBr₆: space group Fm-3m, 9 atoms in the primitive cell, 35.69 Å³ per atom, 4.51 g/cm³", "Neighbours: Cs has 12 Br at 3.84 Å [CsBr₁₂ cuboctahedron]. Te has 6 Br at 2.71 Å [TeBr₆ octahedron]. Br has 1 Te at 2.71 Å and 4 Cs at 3.84 Å.", "Formation energy: −1.106 eV per atom, from bcc Cs (space group Im-3m), trigonal Te (space group P3_121) and solid Br₂ (space group Cmce).", "Magnetism: no moments survive from a start with parallel spins.", "Band gap (PBEsol): 1.91 eV, indirect, from W to L. The least direct gap is 2.19 eV, at L."]}, "run_times": {"this_calculation": ["VASP, PBEsol single point (9 atoms, 16 k-points, spin-polarised, light settings): 26 s on 16 vCPUs (Intel Xeon).", "The learned potential PET-OMat, finite-difference Hessian to precondition DFT's relaxation, 2 runs (9 atoms): 12 s each on 4 vCPUs (AMD EPYC).", "VASP, PBEsol relaxation, 2 runs (9 atoms): 51 s (16 k-points, 4 steps) and 61 s (4×4×4 k-mesh, 3 steps) on 16 vCPUs.", "VASP, PBEsol single point with band energies (9 atoms, 3×3×3 k-mesh, bands at 33 k-points): 22 s on 16 vCPUs (AMD EPYC).", "Together these used 44 vCPU-minutes."]}}